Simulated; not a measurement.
{"formula": "RbV2O4(IO3)3", "space_group": "Ima2", "property": "band gap", "method": {"name": "HSE06, without phonons or spin–orbit coupling, but for the values that name the coupling", "program": "dft", "known_error": "In our tests on 25 oxides of early transition metals to which it gave 2 to 4 eV, HSE06 missed the measured gap, mostly an edge of absorption, by 0.4 eV on average, and was usually too wide."}, "notes": ["The change that spin–orbit coupling makes to the gap is from HSE06 made self-consistent with it.", "Coordinates of k are in the reciprocal axes of the conventional cell."], "values": {"band_gap_eV": 2.72, "gap_type": "direct", "valence_top_at": "zone-boundary point k = (1, 0, 0)", "conduction_bottom_at": "zone-boundary point k = (1, 0, 0)", "least_direct_gap_eV": 2.72, "band_gap_with_spin_orbit_eV": 2.72, "least_direct_gap_with_spin_orbit_eV": 2.72}, "structure": {"cell": {"a": 13.841, "b": 10.376, "c": 8.094}, "sites": [["Rb", "4b", 0.25, 0.1095, 0.0011], ["V", "8c", 0.129, 0.0168, 0.4815], ["I", "4b", 0.25, 0.726, 0.2239], ["I", "8c", 0.0099, 0.2453, 0.2513], ["O", "4a", 0, 0, 0.5231], ["O", "4b", 0.25, 0.5168, 0.9013], ["O", "4b", 0.25, 0.6618, 0.4291], ["O", "8c", 0.0316, 0.1618, 0.9339], ["O", "8c", 0.0975, 0.6525, 0.8088], ["O", "8c", 0.1028, 0.1165, 0.2825], ["O", "8c", 0.1494, 0.6234, 0.1452], ["O", "8c", 0.1527, 0.134, 0.6054]], "relaxed_in": "r²SCAN", "starting_structure": "a measured one from the Crystallography Open Database"}, "ground_state": {"method": "r²SCAN", "program": "dft", "energy_above_hull_meV_per_atom": 1, "band_gap_eV": 1.79, "band_gap_with_spin_orbit_eV": 1.78, "magnetic_order": "none"}, "run_times": {"this_property": ["HSE06 single point with band energies (38 atoms, 3×3×3 k-mesh, bands at 6 k-points): 73 s on 32 vCPUs (AMD EPYC).", "HSE06 single point with band energies (38 atoms, 2×2×2 k-mesh, bands at 1 k-point): 30 s on 16 vCPUs (AMD EPYC).", "HSE06+SOC single point with band energies (38 atoms, 2×2×2 k-mesh, bands at 1 k-point): 1.7 min on 32 vCPUs (AMD EPYC).", "Together these used 1.7 vCPU-hours."]}}